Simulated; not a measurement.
{"fragment": "IrF6", "formula": "IrF6", "covered_by": "Si*, 4 in the cell, or 3.7 a nm²", "face": "Ir(211)", "about": "Part of a network of reactions for the thermal atomic layer deposition of Ir on itself. The slab was cut from the crystal at rev-vdW-DF2's lattice (a = 3.859 Å), and is 8.5 Å thick, with its lowest 50% of atoms held. It has (111) terraces three atoms wide, between (100) steps. In rev-vdW-DF2's tests of this slab with Cl, CO and an adatom, a finer k-mesh than the energies' moved an energy of adsorption by up to 0.008 eV (0.4%), a wider cell (where the site was the same) by 0.009 eV (0.5%), and more held layers by 0.02 eV (1.2%), where the percentages are of those energies' mean size.", "method": "Plane-wave PAW DFT in our DFT code. rev-vdW-DF2 made the structures and vibrations, from starts that learned potentials proposed, and r²SCAN+rVV10, optB88-vdW and RPBE are single points on those structures. optB88-vdW is close kin to rev-vdW-DF2, so their agreement shows little. RPBE has no dispersion, so it binds large fragments too weakly, to the slab and to each other. A star marks what is adsorbed. Energies are electronic, with no zero-point energy unless they say so. PET-MAD ran with D3 dispersion. The slab is Ir72, with its lowest 36 atoms held, in a cell of 1.09 nm² by 25 Å, with a dipole correction. Its k-mesh is 2×2 shifted for structures and 3×3 shifted for energies, which are extrapolated from a Gaussian smearing of 0.2 eV. Each energy had a search for lower electronic states. rev-vdW-DF2's also tested for a magnet, and the other methods have spin only where it found one. In a bond or a structure the slab's atoms are marked (s) and the layer's (l), and z is from the slab's highest atom under the layer alone. Atoms count as bonded within 1.22 times the sum of their covalent radii plus 0.1 Å, and hollows of different stacking aren't told apart. Wavenumbers are with the slab held still, so by the reduced mass the stretch of a bond to one of its atoms is too low, by up to about half where that atom is much the lighter. The layer is held still too, so the stretch of a heavy atom's bond to one of its light atoms can be several times too low. The layer serves as the surface. Its atoms stay near their places in the lowest arrangement found in which all touch the slab, and none of the slab's moves by over about 1.8 Å. Each energy is taken against that layer alone. Whatever the equation names is added to the whole layer. Whether such a layer would form, or last at a process's temperature, isn't tested here.", "the_layer_alone_in_rev-vdW-DF2": {"copies_by_their_bonds": {"Si to 5 Ir": 4}, "contacts_of_bonding_length_between_copies": {"Si–Si": 2}}, "known_errors": ["Against 9 binding energies of H, O and small molecules on Ru, Rh and Ir, derived from measurements, the mean absolute error was 0.33 eV (29% of the mean size) in rev-vdW-DF2, 0.49 (43%) in r²SCAN+rVV10, 0.33 (29%) in optB88-vdW and 0.29 (25%) in RPBE. In rev-vdW-DF2, all of them were too strong. RPBE's error is mostly that of NH₃ and two alkanes, which it binds too weakly or not at all. In rev-vdW-DF2, 7 differences between them of over 0.2 eV (0.61 on average) were 25% off, and 100% had the right sign. So rev-vdW-DF2 missed our pass mark (0.2 eV and 25%, with differences under 50% off and 85% right in sign). Trends between faces are barely tested. No measured case had a halogen, a precursor or a large ligand, or was on Mo or a compound.", "In all 26 whole reactions that were checked against tabulated enthalpies (of metal halides, carbonyls and RuO₄), all four methods put the way from the gaseous precursor to the film too far uphill, by a mean 1.6 to 1.9 eV a molecule (47% to 57% of the mean size). Their spread doesn't show this error, and how it's shared among the steps is unknown.", "That check is of clean faces. Among spectators only two values were checked, water's binding among O on Ru and CO's barrier to burning among O on Rh (with 0.44 of a layer, against the measured 0.5), and the mean absolute error was 0.18 eV (20% of the mean size) in rev-vdW-DF2, 0.33 (37%) in r²SCAN+rVV10, 0.18 (21%) in optB88-vdW and 0.27 (30%) in RPBE. These are too few for a pass.", "A lower arrangement may exist. A fragment that is no step's reactant has seldom had such a start.", "Of 161 random states and tops on covered faces, a search twice as long from another seed found one lower by over 0.1 eV for 29 (18%), by 1.12 eV at most, and only a higher one for 25. It found one for 1 of the 2 that had none.", "In 14 random cases with no spin in the narrower cells, VASP's r²SCAN+rVV10 gave the saddles' heights over their two ends within 0.008 eV of this program's on average (1.0% of their mean size), and 0.04 eV at worst."], "search": "The learned potential PET-MAD relaxed 112 starts, and then 96 changes to the lowest. The starts brought the free molecule down onto the layer, and as that could bond its centre to the surface, 72 more were docked. Another learned potential relaxed the lowest again, with more starts. DFT relaxed 5 of the proposed structures.", "reaction": "IrF6(g) → IrF6*", "its_energy_eV": {"covered": {"rev-vdW-DF2": -4.0, "r²SCAN+rVV10": -4.77, "optB88-vdW": -4.22, "RPBE": -2.77, "range": "2.00 eV, 51% of their mean size (0.77 eV without RPBE)", "signs": "agree"}}, "in_rev-vdW-DF2": {"bonded": "F to 1 Si (×2); F to 1 Ir", "bonds_to_the_slab_Å": {"F2–Si(l)": [1.65], "F3–Si(l)": [1.65], "F5–Ir(s)": [2.08]}, "own_bonds_Å": {"Ir1–F2": 2.3, "Ir1–F3": 2.3, "Ir1–F4": 1.9, "Ir1–F5": 2.09, "Ir1–F6": 1.88, "Ir1–F7": 1.88}, "bader_charge_e": -2.09, "bader_charges_e": {"Ir1": 1.71, "F2": -0.84, "F3": -0.83, "F4": -0.53, "F5": -0.6, "F6": -0.49, "F7": -0.49}, "work_function_eV": {"the_layer_alone": 5.35, "with_it": 6.82}, "structure_Å": "Ir1 0.00 0.00 2.70; F2 -2.13 0.12 1.83; F3 0.47 -2.08 1.84; F4 -1.05 -1.25 3.67; F5 1.23 1.50 1.92; F6 1.65 -0.39 3.52; F7 -0.68 1.54 3.54; Si(l) -2.61 -0.76 0.52; Si(l) -0.33 -2.65 0.52; Ir(s) 1.56 2.14 -0.02"}, "notes": ["So that value says nothing of the layer's effect, and isn't given."], "doubts": ["Some of these results are doubtful; see the notes after them."], "notes_on_the_results": {"doubts": ["On PET-MAD 27 of 112 starts of IrF6* broke up, so it may split as it lands. Its state is only the lowest that stayed whole."]}, "run_times": ["a search for a fragment's layers with the learned potential PET-MAD (98 atoms): 3,565 s on 16 vCPUs (AMD EPYC).", "anneals by molecular dynamics, and relaxations with a learned potential, and not DFT (76 atoms): 135 s on one shared H100.", "relaxations with a learned potential, and not DFT, 2 runs (76 to 83 atoms): 1 to 14 s each on one shared H100.", "rev-vdW-DF2 relaxation of a slab in our DFT code, 10 runs (76 to 83 atoms): 76 to 1,510 s each on 16 vCPUs (AMD EPYC, Intel Xeon).", "rev-vdW-DF2 single point on a slab in our DFT code, with a search for lower electronic states, 3 runs (76 to 83 atoms): 57 to 545 s each on 16 vCPUs (AMD EPYC, Intel Xeon).", "a search for a fragment's poses with the learned potential PET-MAD (83 atoms): 2,106 s on 16 vCPUs (Intel Xeon).", "r²SCAN+rVV10 single point on a slab in our DFT code, with a search for lower electronic states, 2 runs (76 to 83 atoms): 185 to 296 s each on 16 vCPUs (AMD EPYC, Intel Xeon).", "optB88-vdW single point on a slab in our DFT code, with a search for lower electronic states, 2 runs (76 to 83 atoms): 46 to 126 s each on 16 vCPUs (AMD EPYC, Intel Xeon).", "RPBE single point on a slab in our DFT code, with a search for lower electronic states, 2 runs (76 to 83 atoms): 56 to 70 s each on 16 vCPUs (AMD EPYC).", "rev-vdW-DF2 force constants of an adsorbate by finite differences in our DFT code, 2 runs (83 atoms): 298 to 428 s each on 16 vCPUs (AMD EPYC)."]}